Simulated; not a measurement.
{"material": "amorphous SiO₂/largely crystalline HfO₂ with an oxide layer of 75% Dy and 25% Ce", "family": "dipole layers between amorphous silica and largely crystalline hafnia", "design": {"dopant": "Ce", "codopant": "Dy", "share": 75}, "added_cations_1e14_per_cm2": {"Ce": 1.81, "Dy": 5.44}, "method": "Learned potentials made this structure. NEP89 quenched the two films, and PET-MAD relaxed them, and then, with every mass set to 25 u, melted the middle of the stack at 5000 K, held it at 3200 K for 4.5 ps, cooled it to 1400 K in 9 ps and then to 100 K, and relaxed it. r²SCAN in our DFT code at 500 eV (PAW, Γ point, dipole correction) then relaxed it for up to 12 steps, towards 0.12 eV/Å. Atoms tagged 0 stayed where the potentials put them, and those tagged 2 moved as one body. The undoped stacks' and crystalline oxides' values were calculated beforehand in our DFT code, with the same PAW files. A threshold shift is the vacuum step of a blank, which is the same stack with a layer of HfO₂, less this stack's. The learned potential is poor for open 4f shells, so it melted Y in place of Dy, and only the DFT relaxation tells the two apart. There Dy is trivalent, with its 4f electrons held in the core, so their levels are left out of the gap.", "check_against_measurements": "This method missed its check: for six elements, differences between mean shifts were 0.32 V off, where 0.25 was allowed and predicting no change gives 0.44. That supports a large change's direction, and not its size. The other quantities are unchecked. No measured shift was compared for Ce. Measured with Dy alone, in other stacks: about −0.25 V from a 1 nm cap, of which an unknown share reached the interface (Van Elshocht et al., Journal of Vacuum Science and Technology B 27, 209, 2009).", "limits": "There is no silicon channel, gate metal or fixed charge, and the layer was put at the interface by hand. The potentials have no explicit long-range electrostatics. PET-MAD's energies favour large dipoles more than r²SCAN's do, so it probably exaggerates differences between layers. The slab's free faces can set its gap. The melt's height is fixed by an assumed volume for each oxide, which the added thickness mostly repeats.", "note": "This is one small glass. Its step scatters from glass to glass by 0.6 to 1.2 V, depending on the layer, so only the mean of many is a prediction. A state's shares are as our DFT code divides it among the atoms, and another division would give other shares.", "caution": "Some of these results are doubtful; see the notes after them.", "zero_of_the_shifts": "The blank only adds HfO₂ to HfO₂, which should shift nothing, yet its vacuum step lies 0.26 ± 0.05 V from that of the stack with no layer, for an unknown cause. So the zero of these shifts is unsure by about that much, and those from the blank were mostly more negative than the measured ones.", "threshold_shift_of_all_cells_V": {"mean": -0.515, "standard_error": 0.065, "cells": 123, "mean_from_the_stack_with_no_layer": -0.246}, "r2SCAN": {"vacuum_step_hafnia_less_silica_eV": -1.026, "slab_gap_eV": 1.977, "highest_filled_state_shares": {"O": 0.95, "Si": 0.0, "Hf": 0.04, "Dy": 0.0, "Ce": 0.0}, "lowest_empty_state_shares": {"O": 0.04, "Si": 0.0, "Hf": 0.0, "Dy": 0.0, "Ce": 0.96}, "threshold_shift_V": -0.144, "largest_force_left_eV_per_angstrom": 0.803, "dopants": {"Ce": {"effective_coordination_number": 5.55, "oxygen_bond_angstrom": 2.243, "share_of_its_oxygens_on_Si": 0.1, "share_of_its_oxygens_on_Hf": 0.7}, "Dy": {"effective_coordination_number": 4.95, "oxygen_bond_angstrom": 2.256, "share_of_its_oxygens_on_Si": 0.43, "share_of_its_oxygens_on_Hf": 0.52}}, "Si_O_Si_bridges": 43, "oxygens_on_one_Si": 10, "O_O_bonds": 0}, "structure_from_the_learned_potentials": {"cell_angstrom": [10.5, 10.5, 29.0], "elements": "O O O O O Si Si O O O O O O O Si O O Si O O O Si Si Si Si O O Si O O O Si O Si O O O O O O O Si O O O Si O Si O O Si Si O O Si O Si O O Si Si O O O Si O Si O O Si O Si Hf Hf Hf Hf Hf O O O O Hf O O Hf O Hf Hf Hf O O O O Hf O Hf O O O O O O O O O O O O O O O Hf Hf O Hf O Hf O O O Hf O Hf O O O O Hf O Hf O Hf Hf Hf O O O O O O O O O Hf O Dy Dy O O O O Dy O O Dy Ce Dy Ce O Dy O O O O O", "tags": "111011110011111000011110100010110000011011011000010000010010110001100001212121212122212122111222111222212211211212212212111122111111212212212211111111111111111111111", "positions_angstrom": [[2.795, 9.1, 12.944], [2.344, 7.948, 10.489], [2.476, 4.731, 9.771], [6.349, 4.383, 5.591], [6.983, 9.115, 8.91], [3.183, 7.859, 11.912], [2.864, 3.258, 10.324], [4.725, 7.982, 11.366], [3.03, 7.819, 5.943], [0.044, 4.913, 8.321], [10.423, 0.472, 9.45], [8.472, 2.51, 11.95], [1.203, 0.572, 14.199], [6.039, 5.724, 11.741], [2.037, 9.644, 14.316], [4.617, 9.996, 6.111], [5.6, 1.878, 5.597], [1.66, 4.864, 8.378], [2.139, 3.711, 7.345], [2.909, 6.443, 12.599], [7.283, 8.111, 11.347], [7.253, 1.745, 11.212], [2.469, 9.018, 9.29], [7.954, 4.515, 5.855], [6.046, 7.103, 10.963], [3.749, 8.804, 8.292], [10.024, 2.492, 7.277], [2.183, 3.877, 5.724], [6.756, 2.498, 9.848], [4.959, 3.397, 7.67], [8.896, 3.004, 16.405], [9.882, 2.99, 11.28], [3.728, 3.622, 5.294], [8.817, 10.15, 5.991], [9.662, 0.844, 5.259], [1.021, 2.878, 5.129], [1.15, 9.013, 8.29], [7.636, 0.21, 10.908], [6.259, 6.726, 9.348], [2.187, 6.271, 7.782], [10.489, 4.314, 11.893], [6.378, 1.999, 14.048], [5.723, 0.973, 8.07], [9.338, 8.755, 9.898], [2.372, 10.44, 10.151], [6.803, 7.678, 8.142], [1.872, 5.429, 5.316], [10.202, 9.527, 8.774], [5.679, 7.827, 6.973], [5.013, 1.484, 14.788], [5.149, 3.364, 6.042], [10.038, 2.383, 5.649], [9.385, 9.998, 7.492], [8.171, 4.303, 7.47], [5.798, 0.552, 6.488], [4.334, 2.668, 9.991], [9.48, 3.697, 8.218], [8.848, 3.365, 5.109], [1.795, 2.338, 9.573], [4.233, 8.568, 6.778], [7.812, 9.218, 10.303], [9.397, 3.137, 9.718], [7.244, 10.468, 6.108], [8.555, 5.945, 5.338], [9.135, 7.288, 6.058], [2.903, 3.352, 11.935], [5.463, 2.38, 8.85], [8.223, 7.359, 7.417], [0.26, 7.228, 6.235], [1.817, 6.752, 6.271], [8.934, 8.699, 5.256], [1.155, 1.03, 10.261], [0.99, 1.283, 23.455], [5.241, 4.794, 19.659], [3.585, 3.033, 22.37], [10.326, 8.242, 19.796], [8.833, 6.533, 22.347], [6.687, 1.218, 17.837], [2.469, 4.782, 22.074], [9.195, 6.544, 20.322], [7.714, 4.784, 22.062], [2.515, 3.079, 18.548], [4.956, 3.037, 23.844], [7.398, 10.027, 23.88], [6.25, 1.282, 23.466], [9.066, 9.966, 20.14], [3.586, 6.535, 22.367], [7.965, 3.008, 18.3], [8.831, 10.033, 22.346], [2.142, 3.031, 23.891], [1.131, 6.578, 19.725], [1.086, 3.051, 20.077], [3.723, 8.275, 18.245], [6.25, 4.783, 23.464], [10.2, 3.033, 23.822], [0.995, 4.78, 23.457], [7.622, 1.109, 14.452], [4.123, 0.763, 18.123], [9.188, 1.296, 18.357], [4.995, 1.289, 21.885], [4.996, 8.283, 21.883], [7.399, 6.533, 23.878], [2.141, 6.533, 23.884], [3.837, 10.006, 20.27], [7.715, 8.282, 22.059], [10.242, 1.286, 21.865], [6.385, 2.984, 19.803], [3.88, 3.014, 20.059], [10.243, 8.287, 21.867], [3.285, 2.909, 16.675], [1.521, 1.281, 18.248], [6.252, 8.28, 23.462], [10.4, 8.173, 16.372], [7.398, 3.034, 23.88], [0.994, 8.284, 23.454], [9.027, 8.157, 18.197], [3.584, 10.036, 22.366], [4.954, 10.036, 23.838], [9.01, 4.871, 18.223], [2.14, 10.034, 23.888], [2.513, 10.018, 18.68], [0.858, 3.439, 14.805], [5.389, 1.187, 19.667], [6.389, 9.887, 19.687], [10.201, 6.534, 23.821], [4.954, 6.535, 23.843], [9.064, 3.096, 20.154], [5.09, 8.219, 19.788], [1.132, 8.584, 18.025], [2.384, 6.582, 18.195], [9.375, 9.984, 16.4], [10.339, 4.828, 19.78], [8.832, 3.034, 22.347], [0.05, 1.311, 19.813], [2.467, 1.285, 22.072], [10.243, 4.781, 21.869], [3.159, 10.048, 15.469], [2.47, 8.287, 22.074], [4.993, 4.788, 21.884], [1.116, 10.02, 20.117], [10.198, 10.039, 23.82], [7.714, 1.282, 22.069], [9.147, 6.638, 15.929], [8.049, 10.064, 18.234], [5.704, 6.289, 15.99], [2.697, 2.094, 14.797], [5.02, 4.13, 12.518], [6.398, 4.416, 17.771], [1.335, 6.524, 16.514], [6.348, 3.617, 14.28], [3.907, 6.516, 20.272], [1.653, 4.803, 13.129], [0.915, 8.565, 14.735], [0.424, 1.709, 11.56], [5.183, 10.415, 16.388], [7.354, 6.684, 17.309], [10.322, 4.72, 16.331], [4.925, 4.383, 16.047], [3.634, 4.179, 14.26], [9.615, 1.326, 15.227], [1.193, 4.562, 18.121], [6.276, 6.62, 19.327], [6.639, 8.913, 17.16], [6.064, 1.939, 12.364], [3.794, 5.004, 18.185]]}, "structure_after_r2SCAN": {"cell_angstrom": [10.5, 10.5, 29.0], "elements": "O O O O O Si Si O O O O O O O Si O O Si O O O Si Si Si Si O O Si O O O Si O Si O O O O O O O Si O O O Si O Si O O Si Si O O Si O Si O O Si Si O O O Si O Si O O Si O Si Hf Hf Hf Hf Hf O O O O Hf O O Hf O Hf Hf Hf O O O O Hf O Hf O O O O O O O O O O O O O O O Hf Hf O Hf O Hf O O O Hf O Hf O O O O Hf O Hf O Hf Hf Hf O O O O O O O O O Hf O Dy Dy O O O O Dy O O Dy Ce Dy Ce O Dy O O O O O", "tags": "111011110011111000011110100010110000011011011000010000010010110001100001212121212122212122111222111222212211211212212212111122111111212212212211111111111111111111111", "positions_angstrom": [[2.86, 8.484, 12.873], [2.441, 7.666, 10.37], [2.415, 4.592, 9.773], [6.349, 4.383, 5.591], [6.965, 9.076, 8.95], [3.324, 7.389, 11.737], [2.893, 3.138, 10.284], [4.846, 7.706, 11.277], [3.03, 7.819, 5.943], [0.044, 4.913, 8.321], [10.42, 0.454, 9.47], [8.504, 2.418, 11.897], [1.088, -0.273, 14.047], [6.283, 5.5, 11.695], [1.9, 8.798, 14.154], [4.617, 9.996, 6.111], [5.6, 1.878, 5.597], [1.66, 4.864, 8.378], [2.139, 3.711, 7.345], [3.265, 5.877, 12.309], [7.375, 7.987, 11.329], [7.37, 1.623, 11.039], [2.459, 8.886, 9.301], [7.954, 4.515, 5.855], [6.213, 6.887, 10.924], [3.749, 8.804, 8.292], [10.024, 2.492, 7.277], [2.183, 3.877, 5.724], [6.906, 2.443, 9.704], [4.959, 3.397, 7.67], [8.676, 1.917, 15.887], [9.934, 2.973, 11.3], [3.728, 3.622, 5.294], [8.817, 10.15, 5.991], [9.662, 0.844, 5.259], [1.021, 2.878, 5.129], [1.15, 9.013, 8.29], [7.901, 0.116, 10.82], [6.375, 6.616, 9.294], [2.187, 6.271, 7.782], [10.536, 4.308, 11.88], [6.147, 1.288, 13.58], [5.723, 0.973, 8.07], [9.392, 8.632, 9.835], [2.292, 10.21, 10.303], [6.803, 7.678, 8.142], [1.872, 5.429, 5.316], [10.202, 9.527, 8.774], [5.679, 7.827, 6.973], [4.744, 0.759, 14.248], [5.149, 3.364, 6.042], [10.038, 2.383, 5.649], [9.385, 9.998, 7.492], [8.171, 4.303, 7.47], [5.798, 0.552, 6.488], [4.475, 2.834, 10.016], [9.48, 3.697, 8.218], [8.848, 3.365, 5.109], [2.029, 2.078, 9.458], [4.233, 8.568, 6.778], [7.888, 9.1, 10.286], [9.494, 3.105, 9.719], [7.244, 10.468, 6.108], [8.555, 5.945, 5.338], [9.135, 7.288, 6.058], [2.861, 3.066, 11.885], [5.525, 2.401, 8.833], [8.223, 7.359, 7.417], [0.26, 7.228, 6.235], [1.817, 6.752, 6.271], [8.934, 8.699, 5.256], [1.213, 0.937, 10.234], [0.8, 0.142, 22.878], [5.02, 3.71, 19.146], [3.394, 1.892, 21.793], [10.114, 7.118, 19.202], [8.642, 5.392, 21.769], [6.439, 0.182, 17.275], [2.278, 3.641, 21.497], [9.011, 5.42, 19.742], [7.523, 3.643, 21.485], [2.276, 1.91, 17.924], [4.765, 1.896, 23.266], [7.207, 8.886, 23.303], [6.059, 0.14, 22.889], [8.857, 8.844, 19.588], [3.395, 5.394, 21.79], [7.75, 1.914, 17.817], [8.64, 8.892, 21.768], [1.951, 1.89, 23.314], [0.926, 5.459, 19.079], [0.879, 1.921, 19.453], [3.453, 7.073, 17.696], [6.059, 3.642, 22.886], [10.009, 1.892, 23.244], [0.804, 3.64, 22.88], [7.298, 0.23, 13.931], [3.884, -0.189, 17.583], [8.944, 0.15, 17.774], [4.804, 0.148, 21.307], [4.805, 7.142, 21.306], [7.208, 5.392, 23.3], [1.95, 5.392, 23.306], [3.604, 8.884, 19.641], [7.524, 7.141, 21.482], [10.051, 0.145, 21.288], [6.199, 1.867, 19.321], [3.671, 1.889, 19.467], [10.052, 7.146, 21.29], [2.861, 1.845, 15.961], [1.251, 0.152, 17.642], [6.061, 7.14, 22.884], [10.083, 7.157, 15.781], [7.207, 1.893, 23.302], [0.803, 7.143, 22.877], [8.772, 7.102, 17.618], [3.392, 8.895, 21.789], [4.763, 8.895, 23.261], [8.775, 3.76, 17.706], [1.949, 8.893, 23.31], [2.325, 8.9, 17.932], [0.695, 2.839, 14.206], [5.144, 0.125, 19.15], [6.158, 8.805, 19.136], [10.01, 5.393, 23.244], [4.764, 5.394, 23.266], [8.875, 1.946, 19.591], [4.821, 7.116, 19.223], [0.876, 7.397, 17.355], [2.121, 5.45, 17.508], [9.047, 8.873, 15.75], [10.155, 3.708, 19.198], [8.641, 1.893, 21.77], [-0.158, 0.146, 19.215], [2.276, 0.144, 21.494], [10.052, 3.64, 21.292], [2.864, 8.859, 15.48], [2.279, 7.146, 21.496], [4.802, 3.647, 21.307], [0.907, 8.847, 19.412], [10.008, 8.898, 23.243], [7.523, 0.142, 21.491], [8.89, 5.584, 15.355], [7.747, 8.962, 17.731], [5.52, 5.197, 15.475], [2.346, 1.592, 13.84], [4.936, 4.053, 12.446], [6.182, 3.337, 17.337], [1.14, 5.398, 15.733], [6.185, 2.872, 14.002], [3.727, 5.375, 19.728], [1.581, 4.795, 13.347], [0.814, 7.614, 14.243], [0.537, 1.686, 11.528], [4.998, 9.592, 15.828], [7.054, 5.651, 16.728], [9.992, 3.669, 15.772], [4.683, 3.178, 15.714], [3.46, 3.765, 14.125], [9.299, 0.243, 14.75], [0.96, 3.464, 17.485], [6.053, 5.561, 18.762], [6.332, 7.922, 16.588], [6.005, 1.555, 11.942], [3.546, 3.868, 17.66]]}, "notes_on_the_results": {"known_limit": "Where our DFT code holds a lanthanide's 4f shell in the core, it uses pslibrary's PAW files with an added f projector. That projector was set by agreement with VASP, so a repeat in VASP isn't wholly independent. "}, "run_times": ["melt and quench of 2 cells with the learned potential PET-MAD, 64 runs (165 atoms): 2,135 to 6,013 s each on 4 vCPUs (AMD EPYC, Intel Xeon).", "r²SCAN relaxation in our DFT code, 128 runs (165 atoms): 300 to 4,334 s each on 16 vCPUs (AMD EPYC, Intel Xeon).", "HSE06 single point in our DFT code, 4 runs (165 atoms): 596 to 1,143 s each on 16 vCPUs (AMD EPYC, Intel Xeon)."]}